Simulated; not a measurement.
{"formula": "CaCoAs", "space_group": "P4/nmm", "property": "orbital make-up of the electronic states", "method": {"name": "r²SCAN, with Löwdin's projections of the states", "program": "our DFT code", "known_error": "In our tests on 61 crystals, our DFT code and VASP agreed within 0.05 eV on a centre and 1 point on a share nine times in ten, but another choice of orbitals often changes a share by 10 to 60% of itself, and typically moves a centre by 0.1 eV, or by 0.3 for an early metal's d and 0.7 for a metal's p."}, "notes": ["Our DFT code projects the states on free atoms' orbitals, made orthogonal by Löwdin's method, and our own script averages over energy, so counts and shares are approximate.", "A shell's centre is the mean energy of the middle 80% of its filled states, over all its element's atoms, and its marks are the means around their 10% and 90% points. Its count includes its share of the bonds, so a formally empty shell has one too.", "Energies are from the valence-band top, and states are counted down to −12 eV, or −17 for As 4s and As 4p. A shell may have gaps between its marks, so its centre is a mean and needn't be a level. Weight in a distant band can pull a mark far out, and the centre too.", "The shares of the highest filled and the lowest empty state are means over any states that are degenerate with them. Those within 0.3 eV can differ, since a flatter band nearby can outweigh that state.", "The rest of the states lies in shells that aren't named, such as most elements' outer s, or in no orbital, as between the atoms. Most metals' empty p shells aren't projected on, so their neighbours' counts and shares take in part of that weight.", "The empty d shell of Ca is projected on for the shares, and not for the counts.", "The d shell of Ca is wide enough to take in part of the neighbours' states, so its weight in the filled states can be too high.", "The remaining notes are on the crystal's structure and ground state.", "r²SCAN puts the magnetic metals Cr, Fe and Co too low in energy beside many of their compounds, so one that has been made can seem unstable, most of all where that element is among its competing phases.", "r²SCAN's large moments can open a gap in a chalcogenide or pnictide of Fe, Co or Ni that is really a metal, as FeSe is, though a real gap may also be over twice as wide.", "r²SCAN can choose the wrong magnetic order, or give one to a crystal that really has none."], "caution": "The crystal's structure or ground state is in some doubt; see the notes after the results.", "values": {"filled_shells": {"Co 3d": {"electrons_per_atom": 7.9, "centre_eV": -2.04, "lower_mark_eV": -4.0, "upper_mark_eV": -0.5}, "As 4s": {"electrons_per_atom": 1.7, "centre_eV": -11.5, "lower_mark_eV": -12.1, "upper_mark_eV": -8.8}, "As 4p": {"electrons_per_atom": 4.5, "centre_eV": -3.55, "lower_mark_eV": -5.3, "upper_mark_eV": -1.0}}, "shares_within_0.3_eV_of_the_valence_band_top_percent": {"Co 3d": 54, "As 4p": 19, "Ca 3d": 18, "As 4s": 1, "the rest": 8}, "shares_within_0.3_eV_of_the_conduction_band_bottom_percent": {"Co 3d": 53, "Ca 3d": 29, "As 4p": 8, "As 4s": 1, "the rest": 9}, "shares_of_the_highest_filled_state_percent": {"Co 3d": 41, "As 4p": 25, "Ca 3d": 25, "As 4s": 1, "the rest": 8}, "shares_of_the_lowest_empty_state_percent": {"Ca 3d": 45, "Co 3d": 37, "As 4p": 11, "the rest": 6}}, "structure": {"origin_choice": 2, "cell": {"a": 4.068, "c": 6.869}, "sites": [["Ca", "2c", 0.25, 0.25, 0.3206], ["Co", "2a", 0.75, 0.25, 0], ["As", "2c", 0.25, 0.25, 0.7935]], "relaxed_in": "r²SCAN", "starting_structure": "a calculated one from the Alexandria database"}, "ground_state": {"method": "r²SCAN", "program": "our DFT code", "energy_above_hull_meV_per_atom": 163, "magnetic_order": "antiferromagnetic"}, "notes_on_the_results": {"notes": ["The remaining notes are on the crystal's structure and ground state.", "In its magnetic order, a distortion strains the crystal by up to 1.1% and shifts atoms by up to 0.04 Å, which is averaged out in the structure that is given."]}, "run_times": {"this_property": ["Our DFT code, r²SCAN single point with density of states, 3 runs (24 atoms, 490-point k-mesh for the density of states, spin-polarised): from 3.5 min (80 k-points) to 4.3 min (200 k-points) on 16 vCPUs, summing to 12 min.", "Of these, the runs added for the analysis of the shells (methods run: r²SCAN) used 57 vCPU-minutes.", "Of these, the runs added for the analysis of the band edges (methods run: r²SCAN) used 2.2 vCPU-hours.", "A calculation may also rest on runs that weren't added for it."]}}